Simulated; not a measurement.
{"formula": "TiCrSi4", "space_group": "P2", "property": "electric field gradients and quadrupole couplings", "method": {"name": "r²SCAN", "program": "dft", "known_error": "In our tests on 74 crystals, none a known magnet or with a U, 83 quadrupole couplings lay typically 10% from the measured ones, but small ones can be far off, and in four salts with nearly degenerate d orbitals Fe's Mössbauer splittings were mostly 1.6 to 3 times too large."}, "notes": ["The gradients are for atoms at rest. Vzz is the tensor's principal value of largest size. A coupling is the size of eQVzz/h, for the isotope's tabulated quadrupole moment Q (Stone, IAEA, INDC(NDS)-0833, 2021). A site's number counts its element's sites in the structure's order.", "The gradients are those of the magnetic state, whose order, uneven filling of the orbitals or slight distortion can give a site a gradient or an asymmetry that the structure's symmetry forbids. Where it makes a site's atoms differ, the largest is given. An NQR line leaves out the hyperfine field of that order, which would split it.", "The remaining notes are on the crystal's structure and ground state.", "r²SCAN puts the magnetic metals Cr, Fe and Co too low in energy beside many of their compounds, so one that has been made can seem unstable, most of all where that element is among its competing phases.", "r²SCAN can give a metal moments that are too large, or that the real one lacks, and can choose the wrong order."], "caution": "Some of these results are doubtful; see the notes after them.", "values": {"sites": {"Ti1": {"Vzz_1e21_V_per_m2": -2.19, "asymmetry": 0.49, "Vzz_axis": "at 61° to its shortest bond (to Si)", "isotope": "49Ti", "quadrupole_coupling_size_MHz": 13.1, "highest_NQR_line_MHz": 2.73}, "Ti2": {"Vzz_1e21_V_per_m2": -2.36, "asymmetry": 0.16, "Vzz_axis": "at 60° to its shortest bond (to Si)", "isotope": "49Ti", "quadrupole_coupling_size_MHz": 14.1, "highest_NQR_line_MHz": 3.02}, "Ti3": {"Vzz_1e21_V_per_m2": -2.63, "asymmetry": 0.02, "Vzz_axis": "at 59° to its shortest bond (to Si)", "isotope": "49Ti", "quadrupole_coupling_size_MHz": 15.7, "highest_NQR_line_MHz": 3.36}, "Cr1": {"Vzz_1e21_V_per_m2": 1.7, "asymmetry": 0.06, "isotope": "53Cr", "quadrupole_coupling_size_MHz": 6.18, "highest_NQR_line_MHz": 3.09}, "Cr2": {"Vzz_1e21_V_per_m2": -1.87, "asymmetry": 0.77, "isotope": "53Cr", "quadrupole_coupling_size_MHz": 6.78, "highest_NQR_line_MHz": 3.71}, "Cr3": {"Vzz_1e21_V_per_m2": 1.5, "asymmetry": 0.19, "isotope": "53Cr", "quadrupole_coupling_size_MHz": 5.43, "highest_NQR_line_MHz": 2.73}, "Si1": {"Vzz_1e21_V_per_m2": -3.03, "asymmetry": 0.15}, "Si2": {"Vzz_1e21_V_per_m2": -1.41, "asymmetry": 0.88}, "Si3": {"Vzz_1e21_V_per_m2": 1.58, "asymmetry": 0.88}, "Si4": {"Vzz_1e21_V_per_m2": -3.54, "asymmetry": 0.06}, "Si5": {"Vzz_1e21_V_per_m2": -3.02, "asymmetry": 0.07}, "Si6": {"Vzz_1e21_V_per_m2": -1.16, "asymmetry": 0.76}}}, "structure": {"cell": {"a": 4.56, "b": 12.728, "c": 4.575, "beta": 119.59}, "sites": [["Ti", "1a", 0, 0, 0], ["Ti", "1a", 0, 0.4967, 0], ["Ti", "1c", 0.5, 0.6634, 0], ["Cr", "1b", 0, 0.3279, 0.5], ["Cr", "1b", 0, 0.8339, 0.5], ["Cr", "1c", 0.5, 0.165, 0], ["Si", "2e", 0.1743, 0.1662, 0.3432], ["Si", "2e", 0.1787, 0.6677, 0.3427], ["Si", "2e", 0.3353, 0.4937, 0.6559], ["Si", "2e", 0.3352, 0.8324, 0.171], ["Si", "2e", 0.3401, 0.328, 0.1699], ["Si", "2e", 0.3401, 0.9986, 0.6619]], "relaxed_in": "r²SCAN", "starting_structure": "a calculated one from the Materials Project"}, "ground_state": {"method": "r²SCAN", "program": "dft", "energy_above_hull_meV_per_atom": 71, "magnetic_order": "antiferromagnetic"}, "notes_on_the_results": {"notes": ["At Cr1, Cr2, Cr3, Si1, Si2, Si3, Si4, Si5 and Si6, a coarser mesh of k-points may change the gradient by up to a quarter, or by 0.04 × 10²¹ V/m² where it is small.", "Where the asymmetry is near 1, Vzz's sign and axis say little."]}, "run_times": {"this_property": ["r²SCAN single point with electric field gradients, 2 runs (36 atoms, spin-polarised): 2.5 min (135 k-points) and 4.6 min (220 k-points) on 16 vCPUs (AMD EPYC)."]}}